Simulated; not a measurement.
{"formula": "BaCO3", "space_group": "R3m", "property": "refractive index and optical absorption", "method": {"name": "r²SCAN by independent particles, moved to HSE06's gap, without excitons, local fields, phonons or spin–orbit coupling", "program": "dft", "known_error": "In our tests on 54 crystals with direct gaps over 1.2 eV, it missed the refractive index measured below the gap by 3% on average, while Abbe numbers were about a quarter too high, and absorption near the edge was often only half the measured."}, "notes": ["Local fields, which are strong in a molecule or a molecular ion, would lower the index most along its bonds, and can halve the birefringence, though they hardly changed a carbonate's.", "The onsets share the error of HSE06's gap. In our tests on 19 crystals other than halides to which it gave over 6 eV, HSE06 missed the measured gap, mostly an edge of absorption, by 0.65 eV on average, and was usually too narrow.", "Coordinates of k are in the reciprocal axes of the conventional cell.", "The remaining notes are on the crystal's structure and ground state.", "A real form can lie above another if it is made at high pressure or temperature. DFT can also misrank two forms, as r²SCAN puts rutile above anatase, and hcp Co above bcc.", "The gap in r²SCAN is typically 20 to 30% too narrow, by our tests."], "structure": {"cell": {"a": 5.359, "c": 9.034}, "sites": [["Ba", "3a", 0, 0, 0], ["C", "3a", 0, 0, 0.4413], ["O", "9b", 0.1388, 0.8612, 0.4384]], "relaxed_in": "r²SCAN", "starting_structure": "a calculated one from the Materials Project"}, "values": {"refractive_index_at_long_wavelengths": 1.67, "electronic_permittivity": 2.78, "refractive_index_at_589_nm": 1.68, "refractive_index_at_589_nm_by_polarisation": {"across c": 1.74, "along c": 1.57}, "birefringence_at_long_wavelengths": 0.156, "birefringence_at_589_nm": 0.164, "abbe_number": 62, "onset_of_direct_absorption_at_1_per_μm_eV": 7.12, "onset_above_band_gap_eV": 0.7, "onset_of_direct_absorption_at_10_per_μm_eV": 7.89, "direct_absorption_at_589_nm_per_μm": 0, "efficiency_of_an_ideal_solar_cell_0.5_μm_thick_by_direct_absorption_percent": 0.0}, "measured": ["Measured on BaCO3 (Pnma): refractive index 1.6 (pigment).", "Measured on BaCO3 (witherite, Pnma): refractive index 1.6 (powder, pigment, direction-averaged).", "Measured on BaCO3 (aragonite type, Pnma): refractive index 1.62 (average over the principal directions).", "Measured on BaCO3 (witherite, Pnma): size of the birefringence 0.148 (single crystal, at 589 nm).", "Measured on BaCO3 (witherite, Pnma): size of the birefringence 0.148 (at 589 nm, gamma minus alpha)."], "ground_state": {"method": "r²SCAN", "program": "dft", "energy_above_hull_meV_per_atom": 21, "magnetic_order": "none"}, "notes_on_the_results": {"notes": ["Every transition is moved up by 1.22 eV, which makes the least direct gap 6.60 eV, as in HSE06. The band gap in HSE06 is 6.42 eV, and without phonons nothing is absorbed between the two.", "The transition across r²SCAN's least direct gap, at a point near k = (0, 0, 0.36), is forbidden or nearly so: its Kane energy 2|p|²/m is under 0.01 eV. The first transition at that point whose mean Kane energy is 1 eV or more lies 1.18 eV higher.", "Direct absorption that is under 1 per μm, but can still matter in a thick piece, begins at the least direct gap of 6.60 eV.", "Some polarisation reaches 1 per μm at 7.07 eV, and at 7.58 eV all of them do, a spread of 0.50 eV. By axis, it is first reached at 7.07 eV across c and 7.58 eV along c.", "Up to 14 eV, the mean ε₂, smoothed, has peaks of 3.6 at 8.5 eV, 6.7 at 9.1 eV, 2.5 at 10.8 eV and 2.4 at 12.0 eV.", "The remaining notes are on the crystal's structure and ground state.", "The crystal lies 21 meV per atom above another structure of this formula, a measured one (COD 9013804) in space group Pnma."]}, "run_times": {"this_property": ["HSE06 single point with band energies (5 atoms, 72 k-points, bands at 2 k-points): 6 s on 16 vCPUs (Intel Xeon).", "r²SCAN single point with independent-particle optics, 2 runs (5 atoms, 243 k-points): 5 s (1 k-point for the optics, 16 empty bands) and 58 s (22 empty bands) on 4 vCPUs (AMD EPYC).", "Together these used 5.8 vCPU-minutes."]}}